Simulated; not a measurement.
{"formula": "Ca5Cu2Rh2O12", "space_group": "P1", "property": "electric field gradients and quadrupole couplings", "method": {"name": "r²SCAN+U (U = 3 eV on Cu)", "program": "dft", "known_error": "In our tests on 74 crystals, none a known magnet or with a U, 83 quadrupole couplings lay typically 10% from the measured ones, but small ones can be far off, and in four salts with nearly degenerate d orbitals Fe's Mössbauer splittings were mostly 1.6 to 3 times too large."}, "notes": ["The gradients are for atoms at rest. Vzz is the tensor's principal value of largest size. A coupling is the size of eQVzz/h, for the isotope's tabulated quadrupole moment Q (Stone, IAEA, INDC(NDS)-0833, 2021). A site's number counts its element's sites in the structure's order.", "The gradients are those of the magnetic state, whose order, uneven filling of the orbitals or slight distortion can give a site a gradient or an asymmetry that the structure's symmetry forbids. Where it makes a site's atoms differ, the largest is given. An NQR line leaves out the hyperfine field of that order, which would split it.", "The remaining notes are on the crystal's structure and ground state.", "r²SCAN+U can choose the wrong magnetic order, or give one to a crystal that really has none.", "Where Cu is beyond divalent, the gap and the moments can be false: r²SCAN with a U gave both to LaCuO₃, whose films are paramagnetic metals (Wang et al., arXiv:2504.07369, 2025)."], "caution": "Some of these results are doubtful; see the notes after them.", "structure": {"cell": {"a": 6.462, "b": 6.407, "c": 6.4, "alpha": 92.33, "beta": 91.01, "gamma": 91.82}, "sites": [["Ca", "1a", 0, 0, 0], ["Ca", "1a", 0.1144, 0.8702, 0.4982], ["Ca", "1a", 0.4845, 0.2106, 0.784], ["Ca", "1a", 0.616, 0.7055, 0.6441], ["Ca", "1a", 0.8544, 0.489, 0.1319], ["Cu", "1a", 0.4757, 0.7643, 0.2119], ["Cu", "1a", 1.0017, 0.4121, 0.5636], ["Rh", "1a", 0.2346, 0.6011, 0.8873], ["Rh", "1a", 0.727, 0.0977, 0.3839], ["O", "1a", 0.0187, 0.1893, 0.3494], ["O", "1a", 0.1552, 0.3265, 0.9445], ["O", "1a", 0.1771, 0.7189, 0.174], ["O", "1a", 0.2892, 0.5079, 0.6005], ["O", "1a", 0.301, 0.8897, 0.8184], ["O", "1a", 0.4487, 0.9796, 0.4344], ["O", "1a", 0.528, 0.5685, 0.9742], ["O", "1a", 0.6816, 0.1612, 0.1011], ["O", "1a", 0.709, 0.3885, 0.4935], ["O", "1a", 0.7704, 0.7996, 0.2939], ["O", "1a", 0.8014, 0.029, 0.67], ["O", "1a", 0.9489, 0.6418, 0.7835]], "relaxed_in": "r²SCAN+U (U = 3 eV on Cu)", "starting_structure": "a calculated one from the Materials Project"}, "values": {"sites": {"Ca1": {"Vzz_1e21_V_per_m2": -2.03, "asymmetry": 0.64, "isotope": "43Ca", "quadrupole_coupling_size_MHz": 2.01, "highest_NQR_line_MHz": 0.411}, "Ca2": {"Vzz_1e21_V_per_m2": 2.23, "asymmetry": 0.48, "isotope": "43Ca", "quadrupole_coupling_size_MHz": 2.2, "highest_NQR_line_MHz": 0.461}, "Ca3": {"Vzz_1e21_V_per_m2": 1.07, "asymmetry": 0.9, "isotope": "43Ca", "quadrupole_coupling_size_MHz": 1.06, "highest_NQR_line_MHz": 0.207}, "Ca4": {"Vzz_1e21_V_per_m2": -1.87, "asymmetry": 0.74, "isotope": "43Ca", "quadrupole_coupling_size_MHz": 1.84, "highest_NQR_line_MHz": 0.372}, "Ca5": {"Vzz_1e21_V_per_m2": 2.38, "asymmetry": 0.83, "isotope": "43Ca", "quadrupole_coupling_size_MHz": 2.35, "highest_NQR_line_MHz": 0.466}, "Cu1": {"Vzz_1e21_V_per_m2": -7.92, "asymmetry": 0.15, "Vzz_axis": "at 88° to its shortest bond (to O)", "isotope": "63Cu", "quadrupole_coupling_size_MHz": 42.1, "highest_NQR_line_MHz": 21.2}, "Cu2": {"Vzz_1e21_V_per_m2": -7.01, "asymmetry": 0.48, "Vzz_axis": "at 87° to its shortest bond (to O)", "isotope": "63Cu", "quadrupole_coupling_size_MHz": 37.3, "highest_NQR_line_MHz": 19.3}, "Rh1": {"Vzz_1e21_V_per_m2": 13.6, "asymmetry": 0.35}, "Rh2": {"Vzz_1e21_V_per_m2": 14.1, "asymmetry": 0.23}, "O1": {"Vzz_1e21_V_per_m2": 7.03, "asymmetry": 0.9, "isotope": "17O", "quadrupole_coupling_size_MHz": 4.35, "highest_NQR_line_MHz": 1.17}, "O2": {"Vzz_1e21_V_per_m2": 4.89, "asymmetry": 0.35, "isotope": "17O", "quadrupole_coupling_size_MHz": 3.02, "highest_NQR_line_MHz": 0.887}, "O3": {"Vzz_1e21_V_per_m2": -5.88, "asymmetry": 0.77, "isotope": "17O", "quadrupole_coupling_size_MHz": 3.64, "highest_NQR_line_MHz": 1.0}, "O4": {"Vzz_1e21_V_per_m2": 7.77, "asymmetry": 0.69, "isotope": "17O", "quadrupole_coupling_size_MHz": 4.81, "highest_NQR_line_MHz": 1.34}, "O5": {"Vzz_1e21_V_per_m2": 6.86, "asymmetry": 0.27, "isotope": "17O", "quadrupole_coupling_size_MHz": 4.25, "highest_NQR_line_MHz": 1.26}, "O6": {"Vzz_1e21_V_per_m2": -6.0, "asymmetry": 0.91, "isotope": "17O", "quadrupole_coupling_size_MHz": 3.71, "highest_NQR_line_MHz": 0.996}, "O7": {"Vzz_1e21_V_per_m2": -6.45, "asymmetry": 0.94, "isotope": "17O", "quadrupole_coupling_size_MHz": 3.99, "highest_NQR_line_MHz": 1.07}, "O8": {"Vzz_1e21_V_per_m2": 5.7, "asymmetry": 0.48, "isotope": "17O", "quadrupole_coupling_size_MHz": 3.53, "highest_NQR_line_MHz": 1.02}, "O9": {"Vzz_1e21_V_per_m2": 6.93, "asymmetry": 0.55, "isotope": "17O", "quadrupole_coupling_size_MHz": 4.29, "highest_NQR_line_MHz": 1.22}, "O10": {"Vzz_1e21_V_per_m2": -6.51, "asymmetry": 0.94, "isotope": "17O", "quadrupole_coupling_size_MHz": 4.03, "highest_NQR_line_MHz": 1.08}, "O11": {"Vzz_1e21_V_per_m2": 7.43, "asymmetry": 0.27, "isotope": "17O", "quadrupole_coupling_size_MHz": 4.6, "highest_NQR_line_MHz": 1.36}, "O12": {"Vzz_1e21_V_per_m2": -6.53, "asymmetry": 0.98, "isotope": "17O", "quadrupole_coupling_size_MHz": 4.04, "highest_NQR_line_MHz": 1.07}}}, "ground_state": {"method": "r²SCAN+U", "program": "dft", "energy_above_hull_meV_per_atom": 82, "magnetic_order": "ferrimagnetic"}, "notes_on_the_results": {"notes": ["By Löwdin's projections, Cu1's d orbitals hold 9.31 electrons, and dxy + dx²−y² − (dxz + dyz)/2 − dz² is −0.58, with z along the axis of Vzz; Cu2's d orbitals hold 9.31 electrons, and dxy + dx²−y² − (dxz + dyz)/2 − dz² is −0.56, with z along the axis of Vzz. These counts move charge from anions to cations, so they compare only between sites with like neighbours, and to about 0.03 electron. A positive imbalance makes Vzz more positive, but uneven p orbitals, which aren't counted, often outweigh it.", "Where the asymmetry is near 1, Vzz's sign and axis say little.", "The remaining notes are on the crystal's structure and ground state.", "Its opposed Cu and Rh moments are equal, as in an antiferromagnet, and it counts as ferrimagnetic only because no symmetry relates their sites.", "The electrons with a U may settle in several states, and this is the lowest that a search found in this cell.", "The crystal has moments on Rh, which has no U, and in our tests on such compounds the gap in r²SCAN+U was typically a third of HSE06's.", "The ground state leaves out spin–orbit coupling, which is strong on Rh, and can change or remove the moments, and with them the order and any gap."]}, "run_times": {"this_property": ["r²SCAN+U single point with electric field gradients (21 atoms, 144 k-points, spin-polarised): 98 s on 16 vCPUs (AMD EPYC).", "r²SCAN+U single point (21 atoms, 144 k-points, spin-polarised): 1.9 min on 16 vCPUs (AMD EPYC).", "Together these used 57 vCPU-minutes."]}}